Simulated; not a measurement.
{"formula": "K2LiCu3F12", "space_group": "C2", "property": "magnetic ground state among collinear orders", "method": {"name": "r²SCAN", "program": "dft", "known_error": "On insulators without a U in our tests, it told rightly whether a magnet has a net moment or is an antiferromagnet in 124 of 135, missed measured ordered moments by 0.4 μB on average, and gave an order to 9 of 22 that really have none. Its competing phases and elements may have used any of our builds. Put on one zero, their energies agreed within 0.13 meV per atom in nine of ten, but about one magnetic run in fifty ended in another state."}, "notes": ["The moments are spins alone, and a site's is that within a sphere whose radius is about 0.4 of its atom's shortest bond.", "A label such as Cu1 counts that element's sites, in the structure's order."], "caution": "Some of these results are doubtful; see the notes after them.", "values": {"magnetic_order": "antiferromagnetic", "kind_of_order_is_decided_in_this_method": true, "net_moment_μB_per_formula_unit": 0.0, "site_moments_μB": {"Cu1": [1.17, -1.17], "Cu2": [1.15, -1.15], "F2": [0.2, -0.2], "F4": [0.11, -0.11], "F5": [0.14, -0.14], "F1": [0.14, -0.14]}, "list_of_orders": [{"order": "the ground state's order (spins opposed in 2/3 of the Cu–Cu pairs at 3.53 Å, 2/3 at 6.08 Å and 1/3 at 6.11 Å)", "energy_meV_per_magnetic_atom": -75}, {"order": "spins opposed in 2/3 of the Cu–Cu pairs at 3.53 Å, 2/3 at 6.08 Å and 2/3 at 6.11 Å", "energy_meV_per_magnetic_atom": -75}, {"order": "spins opposed in 2/3 of the Cu–Cu pairs at 3.53 Å, 1/3 at 6.08 Å and 1/3 at 6.11 Å", "energy_meV_per_magnetic_atom": -74}, {"order": "spins opposed in 2/3 of the Cu–Cu pairs at 3.53 Å, 1/3 at 6.08 Å and 2/3 at 6.11 Å", "energy_meV_per_magnetic_atom": -74}, {"order": "parallel spins", "energy_meV_per_magnetic_atom": 0}]}, "structure": {"cell": {"a": 12.087, "b": 7.116, "c": 7.142, "beta": 125.26}, "sites": [["K", "4c", 0.1384, 0, 0.3724], ["Li", "2a", 0, 0.5729, 0], ["Cu", "2b", 0, 0.5845, 0.5], ["Cu", "4c", 0.2497, 0.3323, 0.0031], ["F", "4c", 0.0859, 0.5908, 0.3531], ["F", "4c", 0.1158, 0.7892, 0.68], ["F", "4c", 0.121, 0.3936, 0.6914], ["F", "4c", 0.1277, 0.7843, 0.066], ["F", "4c", 0.1333, 0.3761, 0.085], ["F", "4c", 0.1836, 0.0832, 0.9325]], "relaxed_in": "r²SCAN", "starting_structure": "a calculated one from the Alexandria database"}, "ground_state": {"method": "r²SCAN", "program": "dft", "energy_above_hull_meV_per_atom": 25}, "notes_on_the_results": {"notes": ["By their coarse meshes of k-points, the list's energies can be several meV off.", "The crystal's relaxation began in space group R-3m with 18 atoms in the primitive cell, and didn't keep that symmetry.", "Spins are parallel out to 3.53 Å, and opposed in all of the Cu2–Cu2 pairs at 3.56 Å and in all of the Cu1–Cu2 pairs at 3.57 Å. The pairs that F bridges at over 140° are Cu–F–Cu at 3.57 Å (142°), all opposed.", "This is the lowest state found from eight collinear starts. The list's distances and energies, per Cu, are from rougher runs with fewer k-points, on the structure relaxed from parallel spins. With the two compared states relaxed and with the full k-points, this state lies 92 meV per Cu below parallel spins. In rougher runs, whose k-points may differ, another magnetic order lies only 0.6 meV per Cu above the one that is given, and has a gap in r²SCAN that is about 0.4 eV narrower. The list leaves out further states, from −39 up.", "By our own fit to the orders' energies, the Cu–Cu pairs at 3.53 Å favour opposed spins, yet this order has 1/3 of them parallel. So a non-collinear order, which this search leaves out, is likely to be lower on the undistorted crystal, although this order's distortion can make up for that.", "Without a U, the gap in r²SCAN of a compound with moments on an open d shell can be several times too narrow."]}}